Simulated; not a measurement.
{"formula": "Zr3Ag", "space_group": "Pm-3n", "property": "electric field gradients and quadrupole couplings", "method": {"name": "r²SCAN", "program": "dft", "known_error": "In our tests on 74 crystals, 83 quadrupole couplings of various elements lay typically 10% from the measured ones, and within 25% four times in five, though small ones can be far off."}, "notes": ["The gradients are for atoms at rest. Vzz is the tensor's principal value of largest size. A coupling is the size of eQVzz/h, for the isotope's tabulated quadrupole moment Q (Stone, IAEA, INDC(NDS)-0833, 2021)."], "values": {"sites": {"Zr": {"Vzz_1e21_V_per_m2": 12.1, "asymmetry": 0.0, "Vzz_axis": "along ⟨100⟩ (towards a neighbouring Zr)", "isotope": "91Zr", "quadrupole_coupling_size_MHz": 51.4, "highest_NQR_line_MHz": 15.4}, "Ag": {"Vzz_1e21_V_per_m2": 0.0}}}, "structure": {"cell": {"a": 5.547}, "sites": [["Zr", "6c", 0.25, 0, 0.5], ["Ag", "2a", 0, 0, 0]], "relaxed_in": "r²SCAN", "starting_structure": "a calculated one from the Alexandria database"}, "ground_state": {"method": "r²SCAN", "program": "dft", "energy_above_hull_meV_per_atom": 65, "magnetic_order": "none"}, "notes_on_the_results": {"notes": ["Among the atoms of Zr, Vzz lies along 3 different directions."]}, "run_times": {"this_property": ["r²SCAN single point with electric field gradients, 2 runs (8 atoms): 13 s (1,024 k-points) and 38 s (2,916 k-points) on 4 vCPUs (Intel Xeon)."]}}